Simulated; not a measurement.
{"formula": "Cs3AcPu2Te6", "space_group": "C2/m", "property": "relaxed structure and formation energy", "method": {"name": "r²SCAN+rVV10", "program": "dft", "known_error": "On compounds of Pa to Cm in our tests, with or without rVV10, it missed over 50 measured formation enthalpies by 0.07 to 0.08 eV per atom and 147 volumes by 2.2% on average."}, "notes": ["A learned potential took the relaxation's first steps, and DFT finished it. No distortion of lower symmetry was looked for, except any that an order of spins or orbitals brings, so the crystal may be unstable against one.", "The values with spin–orbit coupling rest on a further run, with no atom moved and the spins started along c. All the others leave it out. With Pa to Cm we haven't tested the coupling's effect on the formation energy against measurement, and it can differ much between functionals and between programs.", "The hull is built from a list of measured and predicted phases of these elements, in the same method. Most of those were relaxed by a learned potential and then loosely by DFT, which in a few left the potential's cell as it was.", "In our tests the cohesive energies of Th to Cm missed by up to 1 eV per atom.", "The density takes Pu's mass number as 244.", "A label such as Cs1 counts that element's sites, in the structure's order.", "The formation energy is relative to bcc Cs, fcc Ac, distorted δ-Pu (not its usual form, antiferromagnetic in r²SCAN+rVV10, unlike the real metal) and trigonal Te.", "Our list of phases has no other structure of this formula, so none was compared.", "A partly filled 5f shell has several states in r²SCAN, and a calculation can end in one that is up to 0.1 eV per atom above the lowest, with another gap and another ranking of the magnetic orders.", "The moments on plutonium are the spins alone, without the orbital moment, which opposes the spin and is usually as large or larger. The real moments on plutonium, and their order, may be quite different, or they may vanish. With five 5f electrons plutonium's real moment is about 1 μB at most, and with six it is zero, so a larger spin here doesn't mean a larger real moment.", "Actinium and plutonium have no stable isotopes, so this crystal is radioactive.", "Its gap is called direct or indirect in the zone of the magnetic cell, which is 4 times as large as the crystal's primitive cell and folds its bands.", "With moments on an open 5f shell, the gap in r²SCAN+rVV10 was typically one to two thirds of HSE06's in our tests, both without spin–orbit coupling, which may narrow them.", "With spin–orbit coupling a gap in r²SCAN+rVV10 is usually too narrow, so it needn't be nearer the real one than the gap without.", "r²SCAN+rVV10 can choose the wrong magnetic order, or give one to a crystal that really has none."], "caution": "Some of these results are doubtful; see the notes after them.", "values": {"formation_energy_eV_per_atom": -1.568, "energy_above_hull_meV_per_atom": 4, "cohesive_energy_eV_per_atom": 3.95, "band_gap_eV": 0.94, "gap_is_direct": false, "least_direct_gap_eV": 0.96, "density_g_per_cm3": 6.13, "volume_Å3_per_atom": 42.44, "magnetic_order": "antiferromagnetic", "kind_of_order_is_decided_in_this_method": true, "net_moment_μB_per_formula_unit": 0.0, "formation_energy_with_spin_orbit_eV_per_atom": -1.546, "band_gap_with_spin_orbit_eV": 0.78, "dimensions_of_bonding": 3, "is_polar": false, "nearest_neighbours_Å": {"Pu–Te": 3.18, "Ac–Te": 3.31, "Cs–Te": 3.75}, "neighbours": {"Cs1": "6 Te (2 at 3.75 and 4 at 3.85 Å) [CsTe₆ octahedron, angles 75 to 105°]", "Cs2": "6 Te (2 at 3.77, 2 at 3.83 and 2 at 3.85 Å) [CsTe₆ octahedron, angles 75 to 106°]", "Ac": "6 Te (2 at 3.31 and 4 at 3.33 Å) [AcTe₆ octahedron, angles 85 to 95°]", "Pu": "6 Te at 3.18 Å [PuTe₆ octahedron, angles 84 to 93°]", "Te1": "2 Pu at 3.18 Å, 1 Ac at 3.31 Å and 3 Cs (1 at 3.75 and 2 at 3.83 Å)", "Te2": "2 Pu at 3.18 Å, 1 Ac at 3.33 Å and 3 Cs (1 at 3.77 and 2 at 3.85 Å)"}, "lowest_mixture_of_other_formulas": [{"formula": "CsPuTe2", "space_group": "P6_3/mmc", "share_of_atoms": 0.667, "formation_energy_eV_per_atom": -1.468, "structure_is_from": "Alexandria"}, {"formula": "CsAcTe2", "space_group": "R-3m", "share_of_atoms": 0.333, "formation_energy_eV_per_atom": -1.78, "structure_is_by_analogy": true}], "energy_above_that_mixture_meV_per_atom": 4}, "structure": {"cell": {"a": 8.161, "b": 14.126, "c": 9.241, "beta": 107.06}, "sites": [["Cs", "2a", 0, 0, 0], ["Cs", "4g", 0, 0.3376, 0], ["Ac", "2d", 0, 0.5, 0.5], ["Pu", "4h", 0, 0.1671, 0.5], ["Te", "4i", 0.2182, 0, 0.6954], ["Te", "8j", 0.2394, 0.3266, 0.6975]], "relaxed_in": "r²SCAN+rVV10", "before_relaxation": {"source": "a calculated one from the Alexandria database", "space_group": "C2/m", "cell": {"a": 8.198, "b": 14.199, "c": 9.327, "beta": 107.06}, "sites": [["Cs", "2a", 0, 0, 0], ["Cs", "4g", 0, 0.3369, 0], ["Ac", "2d", 0, 0.5, 0.5], ["Pu", "4h", 0, 0.1671, 0.5], ["Te", "4i", 0.2154, 0, 0.6923], ["Te", "8j", 0.2392, 0.3257, 0.6939]]}}, "notes_on_the_results": {"notes": ["Through its 6 Te, Ac shares edges with 6 Pu. Through its 6 Te, Pu shares edges with 3 Ac and 3 Pu. That count leaves out Cs.", "Its band edges weren't searched for again with spin–orbit coupling, so its gap with that may be too wide."]}, "run_times": {"relaxation_and_ground_state": ["The learned potential PET-OMat, first guess at the structure, which DFT may not use (12 atoms): 10 s on 4 vCPUs (Intel Xeon).", "r²SCAN+rVV10 single point (12 atoms, 3×3×3 k-mesh, spin-polarised): 4.8 min on 4 vCPUs (Intel Xeon).", "r²SCAN+rVV10 single point, 16 runs (spin-polarised): from 53 s (12 atoms, 42 k-points, light settings) to 7.6 min (48 atoms, 12 k-points, light settings) on 16 vCPUs (Intel Xeon), summing to 33 min.", "r²SCAN+rVV10 relaxation, 7 runs (spin-polarised): from 1.9 min (12 atoms, 96 k-points, 2 steps) to 61 min (48 atoms, 24 k-points, 2 steps) on 16 vCPUs, summing to 1.9 h.", "r²SCAN+rVV10 relaxation (48 atoms, 12 k-points, spin-polarised, 5 steps): 1.8 h on 32 vCPUs (Intel Xeon).", "r²SCAN+rVV10 relaxation, with its SCF unconverged (48 atoms, 12 k-points, spin-polarised): 32 min on 16 vCPUs (Intel Xeon).", "r²SCAN+rVV10 single point with band energies, 3 runs (48 atoms, spin-polarised): from 12 min (9 k-points, bands at 13 k-points) to 65 min (24 k-points, bands at 35 k-points) on 16 vCPUs, summing to 1.9 h.", "r²SCAN+rVV10+SOC single point with band energies (48 atoms, 9 k-points, bands at 13 k-points): 4.4 h on 32 vCPUs (Intel Xeon).", "Together these used 276 vCPU-hours."]}}